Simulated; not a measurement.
{"formula": "Li4P2S6", "space_group": "P-3m1", "property": "point defect", "of": {"defect": "Cl on S's site", "site": ["S", "6i", 0.2253, 0.7747, 0.2392]}, "method": {"name": "r²SCAN supercell at one k-point, searched from several starting structures in PBEsol, corrected for its size, and set against HSE06's band edges", "program": "VASP 6.6.1, with our DFT code for the band edges and the permittivity, and pydefect 0.10.1 for the correction"}, "notes": ["Charges from +1 to −1 were calculated, in a supercell of 72 atoms whose images lie 10.5 Å apart. There, at one mean-value k-point, away from Γ, VASP relaxed twelve defect structures with PBEsol, and then, with r²SCAN, the best at each charge that the defect held. A relaxation stops, often at its first step in the second functional, once it is predicted to gain under 4 meV more in the first or 8 meV in the second, and that gain is counted. One that runs out of steps may have up to 50 meV left. The size correction (after Kumagai and Oba) uses a static permittivity of 9.2 to 11.3 by axis. Of three sites it is on the one that is lowest at a charge of +1, by 0.01 and 0.02 eV in PBEsol. Its other charges were started only there, and on another site its levels may differ.", "The remaining notes are on the crystal's structure and ground state.", "The gap in r²SCAN is typically 20 to 30% too narrow, by our tests."], "caution": "Some of these results are doubtful; see the notes after them.", "values": {"host_band_gap_eV": 3.72, "stable_charges": [1, 0, -1], "transition_levels": [{"charges": "+1/0", "above_valence_band_eV": 1.78, "below_conduction_band_eV": 1.94}, {"charges": "0/-1", "above_valence_band_eV": 2.04, "below_conduction_band_eV": 1.68}], "formation_energy_with_fermi_level_at_valence_band_top_eV": {"+1": -0.21, "0": 1.57, "-1": 3.61}, "formation_energy_with_fermi_level_in_mid_gap_eV": 1.57, "growth_for_these_energies": {"favours_the_defect": "most", "chemical_potentials_from_elements_at_0_K_eV": {"Cl": -1.58, "S": -0.32}, "in_equilibrium_with": ["solid PS (structure by analogy)", "solid LiCl from the Materials Project"]}, "unpaired_electrons": {"+1": 0, "0": 1, "-1": 0}, "capture_of_a_carrier": {"charge_before": 1, "captures": "electron", "zero_phonon_line_eV": 1.94, "relaxation_energy_eV": 1.55, "mean_phonon_energy_meV": 32, "huang_rhys_factor": 48.8, "classical_barrier_to_nonradiative_capture_eV": 0.02, "emission_peak_if_radiative_eV": null, "emission_width_at_300_K_eV": null}}, "structure": {"cell": {"a": 10.541, "c": 6.608}, "sites": [["Li", "6g", 0.3331, 0, 0], ["Li", "6h", 0.3335, 0, 0.5], ["P", "2c", 0, 0, 0.3302], ["P", "2d", "1/3", "2/3", 0.1654], ["P", "2d", "1/3", "2/3", 0.8239], ["S", "6i", 0.1082, 0.8918, 0.7412], ["S", "6i", 0.2253, 0.7747, 0.2392], ["S", "6i", 0.4416, 0.5584, 0.7534]], "relaxed_in": "r²SCAN", "starting_structure": "a calculated one from the Materials Cloud three-dimensional crystals database, as copied in the data set Massive Atomic Diversity"}, "ground_state": {"method": "r²SCAN", "program": "our DFT code", "energy_above_hull_meV_per_atom": 0, "magnetic_order": "none"}, "notes_on_the_results": {"notes": ["Aligned by the mean electrostatic potential, HSE06's valence-band top lies 0.45 eV below r²SCAN's, and its conduction-band bottom 0.19 eV above r²SCAN's, whose gap is 3.08 eV with the supercell's settings. Unless it is said below, a deep level stays put while those edges move, so its depth changes by that edge's shift.", "At a charge of +1, it has 1 P at 2.15 Å, where S had 1 P at 2.03 Å. At a charge of 0, with one unpaired electron and 62% of the atoms' spin on one P and one Cl, it has 4 Li at 2.49 Å and 1 P at 2.71 Å, where S had 1 P at 2.03 Å and 4 Li at 2.59 to 2.68 Å, and lies 0.4 Å off the site. At a charge of −1, it has 4 Li at 2.36 to 2.42 Å, where S had 1 P at 2.03 Å and 1 Li at 2.59 Å (of which 1 P is now 2.90 Å away), and lies 0.7 Å off the site.", "At a charge of +1 the defect can capture an electron from the conduction-band bottom, which frees 1.94 eV. The atoms then move, by 4.1 amu^½ Å in mass-weighted distance, and give 1.55 eV to phonons, so the emission peaks at 0.39 eV. Of that relaxation, 0.18 eV is the correction for the cell's size, mostly for the ions' polarisation beyond it. The motion and its forces are only those within the cell. By the forces that set off that motion, the phonons' mean energy is 32 meV, and so the Huang–Rhys factor is 49. That makes the band 0.52 eV wide at half its height in the cold, and 0.71 eV at 300 K. The two states' parabolas cross 0.02 eV up, which is the classical barrier to capture without light. Any error in HSE06's gap passes into these energies. Stiff modes rule the phonons' mean energy, so the Huang–Rhys factor is a lower bound. By these energies so much of what the capture frees goes to phonons that it would hardly give light, so its peak and width are only for information. The electron is taken from its band's edge, though by this method it first traps itself in this crystal, by 0.68 eV, which would lower the zero-phonon line by as much. In our tests in GaN, this method's emission peaks were 0.15 to 0.9 eV too low.", "Cl₂ is taken as no richer than at 1000 K and 1 bar, and all else is at 0 K. With the Fermi level less than 0.21 eV above the valence-band top, or less than 0.12 eV below the conduction-band bottom, its energy is below zero, so it would form until it had pushed the Fermi level back.", "Only the nearest neighbours are listed, so longer bonds may be left out. HSE06 often makes so wide a gap too narrow, by a few tenths of an eV or, in the widest, by over 2 eV, so levels may lie further from one edge or both than is given, and one just inside the true gap may be missed. The edges' error also passes into the formation energies of charged states, and of those with a shallow or localised carrier.", "The remaining notes are on the crystal's structure and ground state.", "Learned potentials relaxed some other structures of this formula and put them higher, and DFT didn't calculate them, so one may still be lower."], "on_the_method": {"known_error": "Twenty donors' levels were 0.15 eV from measured ones on average, but the seven deeper than 0.1 eV were 0.4 off and the worst 1.4; formation energies were 0.5 eV off for Schottky and Frenkel pairs, nearly all in halides, and a like calculation of neutral oxygen vacancies was 0.8 eV off."}}, "run_times": {"this_property": ["Our DFT code, r²SCAN single point (36 atoms, 18 k-points): 13 s on 4 vCPUs (Intel Xeon).", "Our DFT code, HSE06 single point with band energies (36 atoms, 9 k-points, bands at 2 k-points): 2.0 min on 16 vCPUs (Intel Xeon).", "Our DFT code, r²SCAN single point with band energies (36 atoms, 36 k-points, bands at 4 k-points): 13 s on 16 vCPUs (AMD EPYC).", "Our DFT code, r²SCAN DFPT Γ-point phonons, permittivity and Born charges with their ground state (36 atoms, 18 k-points, further k-points of its own for the field's response): 63 s on 16 vCPUs (Intel Xeon).", "pydefect, finite-size charge corrections, 12 runs: 2 to 3 s each on 4 vCPUs (AMD EPYC), summing to 29 s.", "Its runs, timed or not, include those on the perfect crystal, and any on an element, but not those behind its hull of competing phases."]}}